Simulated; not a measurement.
{"formula": "Sr4InBi", "space_group": "Pmmn", "property": "electric field gradients and quadrupole couplings", "method": {"name": "r²SCAN", "program": "dft", "known_error": "In our tests on 74 crystals, 83 quadrupole couplings of various elements lay typically 10% from the measured ones, and within 25% four times in five, though small ones can be far off."}, "notes": ["The gradients are for atoms at rest. Vzz is the tensor's principal value of largest size. A coupling is the size of eQVzz/h, for the isotope's tabulated quadrupole moment Q (Stone, IAEA, INDC(NDS)-0833, 2021, and for Bi arXiv:2503.19488). A site's number counts its element's sites in the structure's order. The gradients are calculated with harder PAW data than usual, which can change the gradients at elements other than Bi by about a tenth.", "Spin–orbit coupling is left out, which can move the gradients at and beside In and Bi. In our tests it moved some heavy elements' by next to nothing, and Bi's in Bi₂Se₃ by over half."], "caution": "Some of these results are doubtful; see the notes after them.", "structure": {"origin_choice": 2, "cell": {"a": 5.788, "b": 7.797, "c": 10}, "sites": [["Sr", "2a", 0.25, 0.25, 0.0905], ["Sr", "2b", 0.25, 0.75, 0.4199], ["Sr", "4e", 0.25, 0.5018, 0.7376], ["In", "2a", 0.25, 0.25, 0.4158], ["Bi", "2b", 0.25, 0.75, 0.079]], "relaxed_in": "r²SCAN", "starting_structure": "a calculated one from the Alexandria database"}, "values": {"sites": {"Sr1": {"Vzz_1e21_V_per_m2": 4.15, "asymmetry": 0.47, "isotope": "87Sr", "quadrupole_coupling_size_MHz": 30.6, "highest_NQR_line_MHz": 5.02}, "Sr2": {"Vzz_1e21_V_per_m2": -2.01, "asymmetry": 0.3, "isotope": "87Sr", "quadrupole_coupling_size_MHz": 14.9, "highest_NQR_line_MHz": 2.46}, "Sr3": {"Vzz_1e21_V_per_m2": 1.91, "asymmetry": 0.91, "isotope": "87Sr", "quadrupole_coupling_size_MHz": 14.1, "highest_NQR_line_MHz": 2.19}, "In": {"Vzz_1e21_V_per_m2": 2.53, "asymmetry": 0.32, "isotope": "115In", "quadrupole_coupling_size_MHz": 47.2, "highest_NQR_line_MHz": 7.8}, "Bi": {"Vzz_1e21_V_per_m2": 10.3, "asymmetry": 0.3, "Vzz_axis": "along b", "isotope": "209Bi", "quadrupole_coupling_size_MHz": 105, "highest_NQR_line_MHz": 17.4}}}, "ground_state": {"method": "r²SCAN", "program": "dft", "energy_above_hull_meV_per_atom": 54, "magnetic_order": "none"}, "notes_on_the_results": {"notes": ["By Löwdin's projections, Bi's p orbital along the axis of Vzz holds 1.29 electrons, and the two across it 1.31 each on average. These counts move charge from anions to cations, so they compare only between sites with like neighbours, and to about 0.03 electron. In our tests an imbalance of under 0.2 electron followed the gradient poorly.", "At Sr1, Sr2, Sr3 and In, a coarser mesh of k-points may change the gradient by up to a quarter, or by 0.04 × 10²¹ V/m² where it is small.", "Where the asymmetry is near 1, Vzz's sign and axis say little."]}, "run_times": {"this_property": ["r²SCAN single point with electric field gradients, 2 runs (12 atoms, 800 eV cutoff): 29 s (200 k-points) and 41 s (450 k-points) on 16 vCPUs (AMD EPYC).", "r²SCAN single point (12 atoms, 200 k-points): 19 s on 16 vCPUs (AMD EPYC).", "Together these used 24 vCPU-minutes."]}}